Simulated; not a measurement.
{"formula": "Co3Pd4", "space_group": "C2/m", "property": "orbital make-up of the electronic states", "method": {"name": "r²SCAN, with Löwdin's projections of the states", "program": "our DFT code", "known_error": "In our tests on 61 crystals, our DFT code and VASP agreed within 0.05 eV on a centre and 1 point on a share nine times in ten, but another choice of orbitals often changes a share by 10 to 60% of itself, and typically moves a centre by 0.1 eV, or by 0.3 for an early metal's d and 0.7 for a metal's p."}, "notes": ["Our DFT code projects the states on free atoms' orbitals, made orthogonal by Löwdin's method, and our own script averages over energy, so counts and shares are approximate.", "A shell's centre is the mean energy of the middle 80% of its filled states, over all its element's atoms, and its marks are the means around their 10% and 90% points. Its count includes its share of the bonds, so a formally empty shell has one too.", "Energies are from the Fermi level, and states are counted down to −12 eV. A shell may have gaps between its marks, so its centre is a mean and needn't be a level. Weight in a distant band can pull a mark far out, and the centre too.", "Densities of states are of both spins, and are converged to about 5%, except beside narrow peaks and in dips. Those at the Fermi level are averaged over about 0.1 eV, so beside a steep edge they take in its tail.", "The rest of the states lies in shells that aren't named, such as most elements' outer s, or in no orbital, as between the atoms. Most metals' empty p shells aren't projected on, so their neighbours' counts and shares take in part of that weight.", "The remaining notes are on the crystal's structure and ground state.", "r²SCAN puts the magnetic metals Cr, Fe and Co too low in energy beside many of their compounds, so one that has been made can seem unstable, most of all where that element is among its competing phases.", "r²SCAN can give a metal moments that are too large, or that the real one lacks, and can choose the wrong order."], "values": {"filled_shells": {"Co 3d": {"electrons_per_atom": 7.6, "centre_eV": -2.79, "lower_mark_eV": -4.9, "upper_mark_eV": -0.8}, "Pd 4d": {"electrons_per_atom": 9.3, "centre_eV": -3.23, "lower_mark_eV": -5.3, "upper_mark_eV": -1.1}}, "states_at_the_fermi_level_per_eV_per_atom": 0.68, "mean_states_per_eV_per_atom_in_ranges_from_the_fermi_level": {"−1.5 to 0 eV": 1.22, "−0.3 to 0 eV": 0.63, "0 to 0.3 eV": 0.86, "0 to 1.5 eV": 0.85}, "shares_at_the_fermi_level_percent": {"Co 3d": 56, "Pd 4d": 30, "the rest": 14}, "states_at_the_fermi_level_per_eV_per_atom_of_its_element": {"Co 3d": 0.89, "Pd 4d": 0.36}}, "structure": {"cell": {"a": 8.381, "b": 3.75, "c": 6.113, "beta": 100.03}, "sites": [["Co", "2a", 0, 0, 0], ["Co", "4i", 0.1498, 0, 0.4314], ["Pd", "4i", 0.2917, 0, 0.853], ["Pd", "4i", 0.4291, 0, 0.292]], "relaxed_in": "r²SCAN", "starting_structure": "a calculated one from the Alexandria database"}, "ground_state": {"method": "r²SCAN", "program": "our DFT code", "energy_above_hull_meV_per_atom": 56, "magnetic_order": "ferromagnetic"}, "notes_on_the_results": {"notes": ["Within 1.5 eV of the Fermi level the density of states, per eV and atom and averaged over about 0.1 eV, is highest (1.95) at −1.35 eV. Within 1.5 eV of the Fermi level it is lowest (0.48) at the upper end of that range."]}, "run_times": {"this_property": ["Our DFT code, r²SCAN single point with density of states (7 atoms, 600 k-points, 3,971-point k-mesh for the density of states, spin-polarised): 1.9 min on 16 vCPUs (AMD EPYC)."]}}